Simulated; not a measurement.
{"formula": "Ca2La2CuTi3O12", "space_group": "P4/mmm", "property": "relaxed structure and formation energy", "method": {"name": "r²SCAN", "program": "dft", "known_error": "On oxides and halides in our tests, it missed measured formation enthalpies by 0.07 eV per atom and volumes by 1% on average. Its competing phases and elements may have used any of our builds. Put on one zero, their energies agreed within 0.13 meV per atom in nine of ten, but about one magnetic run in fifty ended in another state."}, "notes": ["A learned potential took the relaxation's first steps, and DFT finished it. No distortion of lower symmetry was looked for, except any that an order of spins or orbitals brings, so the crystal may be unstable against one.", "The hull is built from a list of measured and predicted phases of these elements, in the same method. Most of those were relaxed by a learned potential and then loosely by DFT, which in a few left the potential's cell as it was.", "In our tests the cohesive energies of 22 transition metals missed by 0.4 eV per atom on average, and a compound carries its elements' errors in proportion.", "A label such as Ti1 counts that element's sites, in the structure's order.", "Its gap is called direct or indirect in the zone of the magnetic cell, which is twice as large as the crystal's primitive cell and folds its bands.", "r²SCAN can choose the wrong magnetic order, or give one to a crystal that really has none."], "caution": "Some of these results are doubtful; see the notes after them.", "structure": {"cell": {"a": 3.82, "c": 16.888}, "sites": [["Ca", "2g", 0, 0, 0.091], ["La", "2g", 0, 0, 0.3716], ["Cu", "1c", 0.5, 0.5, 0], ["Ti", "1d", 0.5, 0.5, 0.5], ["Ti", "2h", 0.5, 0.5, 0.2474], ["O", "2e", 0, 0.5, 0.5], ["O", "2f", 0, 0.5, 0], ["O", "2h", 0.5, 0.5, 0.1434], ["O", "2h", 0.5, 0.5, 0.3854], ["O", "4i", 0, 0.5, 0.2725]], "relaxed_in": "r²SCAN", "before_relaxation": {"source": "a calculated one from the Open Quantum Materials Database", "space_group": "P4/mmm", "cell": {"a": 3.837, "c": 16.536}, "sites": [["Ca", "2g", 0, 0, 0.0922], ["La", "2g", 0, 0, 0.3704], ["Cu", "1c", 0.5, 0.5, 0], ["Ti", "1d", 0.5, 0.5, 0.5], ["Ti", "2h", 0.5, 0.5, 0.2459], ["O", "2e", 0, 0.5, 0.5], ["O", "2f", 0, 0.5, 0], ["O", "2h", 0.5, 0.5, 0.138], ["O", "2h", 0.5, 0.5, 0.3827], ["O", "4i", 0, 0.5, 0.27]]}}, "values": {"formation_energy_eV_per_atom": -3.21, "energy_above_hull_meV_per_atom": 62, "cohesive_energy_eV_per_atom": 6.41, "band_gap_eV": 0.51, "gap_is_direct": false, "least_direct_gap_eV": 1.23, "density_g_per_cm3": 5.1, "volume_Å3_per_atom": 12.32, "magnetic_order": "antiferromagnetic", "kind_of_order_is_decided_in_this_method": true, "net_moment_μB_per_formula_unit": 0.0, "dimensions_of_bonding": 3, "is_polar": false, "nearest_neighbours_Å": {"Ti–O": 1.76, "Cu–O": 1.91, "Ca–O": 2.45, "La–O": 2.54}, "neighbours": {"Ca": "8 O (4 at 2.45 and 4 at 2.84 Å)", "La": "12 O (4 at 2.54, 4 at 2.71 and 4 at 2.89 Å) [LaO₁₂ cuboctahedron]", "Cu": "6 O (4 at 1.91 and 2 at 2.42 Å) [CuO₆ octahedron, uneven bonds]", "Ti1": "6 O (4 at 1.91 and 2 at 1.94 Å) [TiO₆ octahedron]", "Ti2": "6 O (1 at 1.76, 4 at 1.96 and 1 at 2.33 Å) [TiO₆ octahedron, uneven bonds, angles 77 to 103°]", "O1": "2 Ti at 1.91 Å (180° apart) and 4 La at 2.89 Å", "O2": "2 Cu at 1.91 Å (180° apart) and 4 Ca at 2.45 Å", "O3": "1 Ti at 1.76 Å, 1 Cu at 2.42 Å (Ti–O–Cu 180°) and 4 Ca at 2.84 Å", "O4": "2 Ti at 1.94 and 2.33 Å (180° apart) and 4 La at 2.71 Å", "O5": "2 Ti at 1.96 Å (155° apart) and 2 La at 2.54 Å"}, "shortest_distances_of_other_pairs_Å": {"Ca–Ca": 3.07, "Ca–Cu": 3.11, "La–Ti": 3.42, "Ca–Ti": 3.78, "La–La": 3.82, "Cu–Cu": 3.82, "Ti–Ti": 3.82}, "lowest_mixture_of_other_formulas": [{"formula": "CaTiO3", "space_group": "Pnma", "share_of_atoms": 0.5, "formation_energy_eV_per_atom": -3.447, "structure_is_from": "the Materials Project"}, {"formula": "La2TiO5", "space_group": "Pnma", "share_of_atoms": 0.4, "formation_energy_eV_per_atom": -3.678, "structure_is_from": "the Materials Project"}, {"formula": "CuO", "space_group": "C2/c", "share_of_atoms": 0.1, "formation_energy_eV_per_atom": -0.771, "structure_is_from": "the Materials Project"}], "energy_above_that_mixture_meV_per_atom": 62}, "notes_on_the_results": {"notes": ["Through its 8 O, Ca shares faces with 5 Ca and 4 Cu, and corners with 8 Ca and 4 Ti. Through its 12 O, La shares faces with 5 La and 8 Ti, and corners with 8 La. Through its 6 O, Cu shares faces with 8 Ca, and corners with 4 Cu (Cu–O–Cu 180°) and 2 Ti. Through its 6 O, Ti1 shares faces with 8 La, and corners with 6 Ti (Ti–O–Ti 180°). Through its 6 O, Ti2 shares faces with 4 La, and corners with 4 Ca, 1 Cu and 5 Ti (Ti–O–Ti 155 to 180°).", "The formation energy is relative to fcc Ca, double hcp La, fcc Cu, ω-Ti (lower in r²SCAN than its usual form) and O₂ molecules.", "Another structure of this formula, one from the Materials Project in space group P4/mmm too but with its atoms arranged differently, lies 15 meV per atom above the crystal.", "Without a U, the gap in r²SCAN of a compound with moments on an open d shell can be several times too narrow."]}, "run_times": {"relaxation_and_ground_state": ["The learned potential PET-MAD, first guess at the structure, which DFT may not use (20 atoms): 12 s on 4 vCPUs (AMD EPYC).", "r²SCAN single point, 11 runs (20 atoms): from 11 s (72 k-points, light settings) to 36 s (100 k-points, spin-polarised, light settings) on 4 vCPUs (Intel Xeon), summing to 4.1 min.", "r²SCAN single point, 8 runs (spin-polarised): from 9 s (40 atoms, 36 k-points, light settings) to 39 s (40 atoms, 196 k-points) on 16 vCPUs (AMD EPYC), summing to 2.5 min.", "r²SCAN relaxation, 4 runs (196 k-points, spin-polarised): from 19 s (20 atoms, 7 steps) to 72 s (40 atoms, 6 steps) on 16 vCPUs (AMD EPYC), summing to 2.2 min.", "r²SCAN single point with band energies, 2 runs (40 atoms, 196 k-points, spin-polarised): 37 s (bands at 10 k-points) and 3.3 min (bands at 41 k-points) on 16 vCPUs.", "Together these used 2.6 vCPU-hours."]}}